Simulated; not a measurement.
{"formula": "PbMnPaO6", "space_group": "C2", "property": "refractive index and optical absorption", "method": {"name": "r²SCAN by independent particles, moved to HSE06's gap, without excitons, local fields, phonons or spin–orbit coupling", "program": "dft", "known_error": "We have no test on magnets, and in our tests on 54 other crystals with direct gaps over 1.2 eV, it missed the refractive index measured below the gap by 3% on average."}, "notes": ["The onsets share the error of HSE06's gap. In our tests on 44 magnetic insulators of 3d metals, HSE06 missed the measured gap, mostly an edge of absorption, by 0.7 eV on average, and was usually too wide.", "The remaining notes are on the crystal's structure and ground state.", "Few compounds of Pa have been made, so a missing competing phase is likelier than usual.", "r²SCAN can choose the wrong magnetic order, or give one to a crystal that really has none."], "caution": "The crystal's structure or ground state is in some doubt; see the notes after the results.", "structure": {"cell": {"a": 5.454, "b": 8.986, "c": 4.833, "beta": 91.78}, "sites": [["Pb", "2a", 0, 0, 0], ["Mn", "2a", 0, 0.6612, 0], ["Pa", "2b", 0, 0.3335, 0.5], ["O", "4c", 0.1517, 0.5079, 0.2251], ["O", "4c", 0.1566, 0.8151, 0.228], ["O", "4c", 0.1654, 0.1676, 0.2552]], "relaxed_in": "r²SCAN", "starting_structure": "a calculated one from the Alexandria database"}, "values": {"refractive_index_at_long_wavelengths": 2.2, "electronic_permittivity": 4.82, "refractive_index_at_589_nm": 2.27, "refractive_index_at_589_nm_by_polarisation": {"at 30° from a": 2.2, "at 32° from c": 2.25, "along b": 2.35}, "birefringence_at_long_wavelengths": 0.144, "birefringence_at_589_nm": 0.154, "abbe_number": 21, "onset_of_direct_absorption_at_1_per_μm_eV": 3.05, "onset_above_band_gap_eV": 0.27, "onset_of_direct_absorption_at_10_per_μm_eV": 4.31, "direct_absorption_at_589_nm_per_μm": 0, "efficiency_of_an_ideal_solar_cell_0.5_μm_thick_by_direct_absorption_percent": 3.2}, "ground_state": {"method": "r²SCAN", "program": "dft", "energy_above_hull_meV_per_atom": 180, "magnetic_order": "antiferromagnetic"}, "notes_on_the_results": {"notes": ["Every transition is moved up by 1.63 eV, which makes the least direct gap 2.86 eV, as in HSE06. The band gap in HSE06 is 2.78 eV, and without phonons nothing is absorbed between the two.", "The transition across r²SCAN's least direct gap is forbidden or nearly so: its Kane energy 2|p|²/m is under 0.01 eV. The first transition at that point whose mean Kane energy is 1 eV or more lies 2.69 eV higher.", "Some polarisation reaches 1 per μm at 3.03 eV, and at 3.14 eV all of them do, a spread of 0.11 eV. The first polarisation lies at 37° from a and the last along b, 90° apart.", "Up to 10 eV, the mean ε₂, smoothed by 0.1 eV, has peaks of 0.38 at 3.2 eV and 7.2 at 6.4 eV.", "Sunlight (AM1.5G) offers 3.2 mA/cm² above the band gap of 2.78 eV, of which a film 500 nm thick on a mirror, with no reflection at its front, absorbs 1.4 by direct transitions. With only the radiative loss of a perfect absorber with that gap, a film's efficiency would be 3.2%. That is as uncertain as the absorption near the edge.", "The shift exceeds the gap that it corrects, so the strength of the absorption near the edge is uncertain. Where that absorption is strong, the index is uncertain too, even at long wavelengths. In a magnet one shift for all transitions is crude, and those within an ion's own shell, which colour many such crystals, are missing. If p, d or f levels of Pb and Pa form a band edge, spin–orbit coupling mixes them, which can brighten a weak or forbidden transition, though not one that parity forbids, and can shrink the spread between polarisations. r²SCAN misplaces the f levels of Pa, so the transitions from or to them are unreliable.", "The remaining notes are on the crystal's structure and ground state.", "The crystal's relaxation began in space group P312 with 9 atoms in the primitive cell, and didn't keep that symmetry.", "Against the structure on which the magnetic orders were first compared, the lowest one's relaxation strains the crystal by up to 3.5% and shifts atoms by up to 0.14 Å.", "Without a U, the gap in r²SCAN of a compound with moments on an open d shell can be several times too narrow."]}, "run_times": {"this_property": ["HSE06 single point with band energies (18 atoms, 36 k-points, bands at 5 k-points, spin-polarised): 6.2 min on 16 vCPUs (Intel Xeon).", "r²SCAN single point with independent-particle optics, 2 runs (18 atoms, 180 k-points, spin-polarised): 53 s (1 k-point for the optics, 58 empty bands) and 7.4 min (87 empty bands, k·p interpolation between the k-points) on 16 vCPUs.", "Together these used 3.9 vCPU-hours."]}}